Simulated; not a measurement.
{"formula": "LaCuSe2", "space_group": "P2/m", "property": "refractive index and optical absorption", "method": {"name": "r²SCAN+rVV10 by independent particles, moved to HSE06's gap, without excitons, local fields, phonons or spin–orbit coupling", "program": "dft", "known_error": "In our tests on 54 crystals with direct gaps over 1.2 eV, it missed the refractive index measured below the gap by 3% on average, while Abbe numbers were about a quarter too high, and absorption near the edge was often only half the measured."}, "notes": ["r²SCAN+rVV10 misplaces the f levels of La, so the transitions from or to them are unreliable.", "The onsets share the error of HSE06's gap. In our tests on 80 compounds of Cu or Ag, HSE06 missed the measured gap by 0.35 eV on average, and was usually too narrow.", "Coordinates of k are in the reciprocal axes of the conventional cell.", "The remaining notes are on the crystal's structure and ground state.", "r²SCAN+rVV10 puts Cu's and Ag's filled d levels too high, so such a compound's gap is typically 0.6 to 1.1 eV too narrow, and can close."], "caution": "Some of these results are doubtful; see the notes after them.", "structure": {"cell": {"a": 6.525, "b": 4.221, "c": 7.366, "beta": 90.73}, "sites": [["La", "1a", 0, 0, 0], ["La", "1f", 0, 0.5, 0.5], ["Cu", "2m", 0.3601, 0, 0.3358], ["Se", "2m", 0.2651, 0, 0.6644], ["Se", "2n", 0.2658, 0.5, 0.1744]], "relaxed_in": "r²SCAN+rVV10", "starting_structure": "a calculated one from the Alexandria database"}, "values": {"refractive_index_at_long_wavelengths": 2.8, "electronic_permittivity": 7.85, "refractive_index_at_589_nm": 3.33, "refractive_index_at_589_nm_by_polarisation": {"nearly perpendicular to the ab plane": 3.17, "along b": 3.34, "at 8° from a": 3.49}, "birefringence_at_long_wavelengths": 0.063, "birefringence_at_589_nm": 0.323, "abbe_number": null, "onset_of_direct_absorption_at_1_per_μm_eV": 2.07, "onset_above_band_gap_eV": 0.24, "onset_of_direct_absorption_at_10_per_μm_eV": 2.49, "direct_absorption_at_589_nm_per_μm": 1.4, "efficiency_of_an_ideal_solar_cell_0.5_μm_thick_by_direct_absorption_percent": 18.1}, "ground_state": {"method": "r²SCAN+rVV10", "program": "dft", "energy_above_hull_meV_per_atom": 102, "magnetic_order": "none"}, "notes_on_the_results": {"notes": ["Every transition is moved up by 0.58 eV, which makes the least direct gap 2.03 eV, as in HSE06. The band gap in HSE06 is 1.83 eV, and without phonons nothing is absorbed between the two.", "The transition across r²SCAN+rVV10's least direct gap, at the zone-boundary point k = (0.5, 0.5, −0.5), is allowed: its Kane energy 2|p|²/m is 1.60 eV, as a mean over polarisations.", "Some polarisation reaches 1 per μm at 2.03 eV, and at 2.34 eV all of them do, a spread of 0.31 eV. The first polarisation lies at 24° from a and the last at 23° from c, 88° apart.", "Up to 9 eV, the mean ε₂, smoothed by 0.1 eV, has peaks of 10 at 3.5 eV and 8.0 at 5.5 eV.", "Light of 589 nm lies above the direct gap, so the index there is the real part of a complex one, which we haven't tested and which can change fast with the wavelength. The mean index rises by 0.4851 from 656 to 486 nm, for an Abbe number of 4.8, which doesn't count, since the crystal absorbs at or near those wavelengths.", "Sunlight (AM1.5G) offers 18.8 mA/cm² above the band gap of 1.83 eV, of which a film 500 nm thick on a mirror, with no reflection at its front, absorbs 13.0 by direct transitions. With only the radiative loss of a perfect absorber with that gap, a film's efficiency would be 18.1%.", "The remaining notes are on the crystal's structure and ground state.", "The crystal lies 102 meV per atom above another structure of this formula, a measured one (COD 1532579) in space group P2_1/c."]}, "run_times": {"this_property": ["HSE06 single point with band energies (8 atoms, 80 k-points, bands at 4 k-points): 24 s on 16 vCPUs (AMD EPYC).", "r²SCAN+rVV10 single point with independent-particle optics (8 atoms, 90 k-points, 45-point k-mesh for the optics, 124 bands, k·p interpolation between the k-points): 55 s on 4 vCPUs (Intel Xeon).", "r²SCAN+rVV10 single point with independent-particle optics (8 atoms, 90 k-points, 1 k-point for the optics, 37 empty bands): 32 s on 4 vCPUs (Intel Xeon).", "Together these used 12 vCPU-minutes."]}}